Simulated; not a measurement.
{"formula": "ZnAl2Te3Se", "space_group": "P1", "property": "band gap under pressure", "method": {"name": "r²SCAN+rVV10, from cells of slightly less and more volume with the shape and atoms relaxed, at 0 K", "program": "dft", "known_error": "In our tests of r²SCAN on nine mostly stiff crystals without moments, the gap's dE/d ln V was on average 1.0 eV from the measured one and its dE/dP 7 meV per GPa, though a soft crystal's error per GPa can be many times that."}, "notes": ["The slopes leave out spin–orbit coupling, which can change them.", "The remaining notes are on the crystal's structure and ground state.", "The gap in r²SCAN+rVV10 is typically 20 to 30% too narrow, by our tests.", "With spin–orbit coupling a gap in r²SCAN+rVV10 is usually too narrow, so it needn't be nearer the real one than the gap without."], "caution": "Some of these results are doubtful; see the notes after them.", "values": {"gap_slope_with_pressure_meV_per_GPa": 23.3, "gap_slope_with_log_volume_eV": -0.91, "least_direct_gap_slope_with_log_volume_eV": null, "hydrostatic_bulk_modulus_GPa": 38.9}, "structure": {"cell": {"a": 5.896, "b": 5.9, "c": 7.099, "alpha": 114.45, "beta": 113.51, "gamma": 90.85}, "sites": [["Zn", "1a", 0, 0, 0], ["Al", "1a", 0.247, 0.719, 0.4838], ["Al", "1a", 0.4812, 0.4803, 0.0031], ["Te", "1a", 0.0933, 0.5858, 0.7297], ["Te", "1a", 0.6203, 0.1213, 0.7288], ["Te", "1a", 0.8624, 0.8787, 0.2656], ["Se", "1a", 0.3747, 0.3641, 0.2517]], "relaxed_in": "r²SCAN+rVV10", "starting_structure": "a calculated one from the Open Quantum Materials Database"}, "ground_state": {"method": "r²SCAN+rVV10", "program": "dft", "energy_above_hull_meV_per_atom": 13, "band_gap_eV": 2.05, "band_gap_with_spin_orbit_eV": 1.86, "magnetic_order": "none"}, "notes_on_the_results": {"notes": ["With 2% less and more volume (steps of 0.02 in ln V), and the shape and atoms relaxed, the pressure changes by +0.81 and −0.74 GPa, which is a bulk modulus of 38.9 GPa. Each 1% of volume changes a by 0.34%, b by 0.36% and c by 0.31%, and the angles too.", "The r²SCAN+rVV10 gap changes by +17 meV when squeezed and by −19 meV when stretched, so dE/d ln V is −0.91 eV and dE/dP is 23.3 meV per GPa.", "The least direct gap changes by +13 meV when squeezed and by −31 meV when stretched. Those make no single slope. The squeezed side alone gives a dE/d ln V of −0.65 eV and the stretched side −1.56, and neither counts as a result.", "A slope of under 1 eV in the volume is within the method's error, so even its sign is unsure."]}, "run_times": {"this_property": ["r²SCAN+rVV10 relaxation in a fixed cell, 9 runs (7 atoms, 240 k-points): from 18 s (1 step) to 43 s (4 steps) on 16 vCPUs (AMD EPYC), summing to 4.8 min.", "r²SCAN+rVV10 single point with band energies, 3 runs (7 atoms, 4×4×4 k-mesh, bands at 96 k-points): 9 to 11 s each on 16 vCPUs (AMD EPYC), summing to 30 s.", "Together these used 84 vCPU-minutes."]}}